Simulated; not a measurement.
{"formula": "La2IrInC", "space_group": "P4/mmm", "property": "optical response and colour of a metal", "method": {"name": "r²SCAN", "program": "dft", "known_error": "In our tests on 21 metals, its reflectance near 633 nm missed the measured one by 4 percentage points in the median, but by 19 to 28 in copper, TiN and AuAl₂, and in an earlier test by 38 in VN."}, "notes": ["The spectrum is that of independent particles, without local fields or spin–orbit coupling. The free electrons' damping isn't calculated, but taken as 0.1 eV. The transitions between bands are smeared by 0.1 eV, and their lifetimes, which would smooth peaks and dips, are left out.", "A reflectance is a flat surface's at normal incidence, and the colour is that of its mirror reflection in daylight. They and ε are means over polarisations. The film is free-standing and has that mean ε, and the sunlight is AM1.5G. The sphere is far smaller than the wavelength, and a value for a range is a mean over photon energy.", "r²SCAN misplaces the f levels of La, so the transitions from or to them are unreliable.", "The lowest plasmon is taken as the first energy at which ε₁ rises through zero with an ε₂ under 2, or under 5 if that zero is sharp. The strongest peak of energy loss can lie far higher."], "values": {"unscreened_plasma_energy_of_free_electrons_eV": 4.66, "least_unscreened_plasma_energy_over_polarisations_eV": 4.37, "polarisation_of_plasmon_and_onset": "along c", "lowest_plasmon_eV": 7.74, "interband_onset_eV": null, "reflectance_percent": {"450 nm": 45, "550 nm": 54, "633 nm": 61, "650 nm": 61}, "permittivity_at_633_nm": {"ε1": -7.6, "ε2": 16}, "interband_ε2": {"0.5 eV": 59, "0.75 eV": 35, "1 eV": 24, "1.25 eV": 20, "1.5 eV": 22, "2 eV": 15, "3 eV": 8.6, "5 eV": 6.0}, "plasmonic_quality_−ε1/ε2_at_633_nm": 0.48, "colour_CIELAB": {"L*": 79, "a*": 3, "b*": 9, "C*": 10}, "sunlight_absorbed_by_an_opaque_piece_percent": 41, "daylight_through_a_10_nm_film_percent": 35, "width_of_hyperbolic_range_eV": 0.0, "absorption_of_a_small_sphere_in_water_um2_per_um3": {"400 to 700 nm": 24, "700 to 1350 nm": 6.4}, "mean_interband_ε2_from_800_to_2500_nm": 29}, "structure": {"cell": {"a": 5.499, "c": 3.885}, "sites": [["La", "2e", 0, 0.5, 0.5], ["Ir", "1a", 0, 0, 0], ["In", "1c", 0.5, 0.5, 0], ["C", "1b", 0, 0, 0.5]], "relaxed_in": "r²SCAN", "starting_structure": "a calculated one from the Alexandria database"}, "ground_state": {"method": "r²SCAN", "program": "dft", "energy_above_hull_meV_per_atom": 83, "magnetic_order": "none"}, "notes_on_the_results": {"notes": ["The free electrons' plasma energy is 4.66 eV (4.4 across c and 5.2 along c). The plasmon is given for light polarised along c, where the crystal conducts best. That polarisation's ε₁ first rises through zero at 3.55 eV, but with an ε₂ of 7.6 that is too damped to count as a plasmon. The lowest zero that is sharp, or has little loss, is the plasmon at 7.74 eV. By axis, the lowest plasmons are: none under 8 eV (a zero at 3.03 eV is too damped) across c and 7.74 eV (a zero at 3.55 eV is too damped) along c.", "For light polarised along c, the ε₂ of the transitions between bands is already over 1 at 0.3 eV, the lowest energy that is looked at, so no onset is given. A clear window, in which it stays under 1 just above the plasmon, is looked for only where the plasmon lies under 5 eV.", "At 633 nm, depending on the polarisation, it reflects 58% across c and 67% along c, a contrast of 9 points.", "The absorption of a small sphere of it in water has no strong, clear peak between 0.5 and 5 eV, but rises to 72 μm² per μm³ by 5 eV. The sphere's plasmon needs ε₁ near −3.5 and a small ε₂.", "From 3.98 eV to 4.71 eV, ε₁ is negative for one polarisation and positive for another, and that is the widest of several such stretches. But to count as hyperbolic it has to be larger in size than ε₂ in both, and no such range is 0.05 eV wide. Within that stretch it comes nearest at 4.36 eV, where ε is 0.81 + 6.9i across c and −2.0 + 7.2i along c."]}, "run_times": {"this_property": ["r²SCAN single point with independent-particle optics (5 atoms, 504 k-points, 252-point k-mesh for the optics, 93 bands, k·p interpolation between the k-points): 46 s on 4 vCPUs (AMD EPYC)."]}}